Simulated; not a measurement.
{"formula": "Mg8Rh2Ag", "space_group": "C2/m", "property": "relaxed structure and formation energy", "method": {"name": "r²SCAN", "program": "dft", "known_error": "On alloys and other crystals with few anions or none in our tests, it missed measured formation enthalpies by 0.05 eV per atom and volumes by 1.5% on average. Its competing phases and elements may have used any of our builds. Put on one zero, their energies agreed within 0.13 meV per atom in nine of ten, but about one magnetic run in fifty ended in another state."}, "notes": ["A learned potential took the relaxation's first steps, and DFT finished it. No distortion of lower symmetry was looked for, except any that an order of spins or orbitals brings, so the crystal may be unstable against one.", "The hull is built from a list of measured and predicted phases of these elements, in the same method. Most of those were relaxed by a learned potential and then loosely by DFT, which in a few left the potential's cell as it was.", "In our tests the cohesive energies of 22 transition metals missed by 0.4 eV per atom on average, and a compound carries its elements' errors in proportion.", "The states at the Fermi level are averaged over about 0.1 eV.", "A label such as Mg1 counts that element's sites, in the structure's order.", "The formation energy is relative to hcp Mg, fcc Rh and fcc Ag.", "Our list of phases has no other structure of this formula, so none was compared."], "structure": {"cell": {"a": 14.288, "b": 4.452, "c": 6.879, "beta": 113.59}, "sites": [["Mg", "4i", 0.1182, 0, 0.4611], ["Mg", "4i", 0.1798, 0, 0.9228], ["Mg", "4i", 0.3406, 0, 0.7715], ["Mg", "4i", 0.458, 0, 0.2684], ["Rh", "4i", 0.2864, 0, 0.3456], ["Ag", "2a", 0, 0, 0]], "relaxed_in": "r²SCAN", "before_relaxation": {"source": "a calculated one from the Alexandria database", "space_group": "C2/m", "cell": {"a": 14.531, "b": 4.451, "c": 6.895, "beta": 112.98}, "sites": [["Mg", "4i", 0.1188, 0, 0.4595], ["Mg", "4i", 0.1789, 0, 0.9211], ["Mg", "4i", 0.3379, 0, 0.7687], ["Mg", "4i", 0.4601, 0, 0.2673], ["Rh", "4i", 0.2894, 0, 0.3423], ["Ag", "2a", 0, 0, 0]]}}, "values": {"formation_energy_eV_per_atom": -0.278, "energy_above_hull_meV_per_atom": 18, "cohesive_energy_eV_per_atom": 2.77, "band_gap_eV": 0.0, "states_at_fermi_level_per_eV_per_atom": 0.32, "unenhanced_sommerfeld_coefficient_mJ_per_K2_per_mol_of_atoms": 0.76, "density_g_per_cm3": 4.21, "volume_Å3_per_atom": 18.23, "magnetic_order": "none", "dimensions_of_bonding": 3, "is_polar": false, "nearest_neighbours_Å": {"Mg–Rh": 2.67, "Mg–Ag": 2.82}, "neighbours": {"Mg1": "3 Rh (2 at 2.67 and 1 at 2.82 Å), 8 Mg at 2.94 to 3.35 Å and 1 Ag at 2.94 Å", "Mg2": "3 Rh (1 at 2.69 and 2 at 3.05 Å), 1 Ag at 2.82 Å and 8 Mg at 2.88 to 3.15 Å [distorted cuboctahedron]", "Mg3": "3 Rh (1 at 2.71 and 2 at 2.78 Å), 8 Mg at 2.88 to 3.15 Å and 2 Ag at 3.12 Å", "Mg4": "1 Rh at 2.71 Å, 9 Mg at 2.91 to 3.35 Å and 2 Ag at 3.10 Å", "Rh": "10 Mg at 2.67 to 3.05 Å", "Ag": "12 Mg at 2.82 to 3.12 Å [cuboctahedron]"}, "shortest_distances_of_other_pairs_Å": {"Rh–Rh": 3.51, "Rh–Ag": 3.82}, "lowest_mixture_of_other_formulas": [{"formula": "Mg44Rh7", "space_group": "F-43m", "share_of_atoms": 0.464, "formation_energy_eV_per_atom": -0.228, "structure_is_from": "the Materials Project"}, {"formula": "Mg2Rh", "space_group": "I4/mmm", "share_of_atoms": 0.354, "formation_energy_eV_per_atom": -0.429, "structure_is_from": "the Materials Project"}, {"formula": "MgAg", "space_group": "Pm-3m", "share_of_atoms": 0.182, "formation_energy_eV_per_atom": -0.211, "structure_is_from": "the Materials Project"}], "energy_above_that_mixture_meV_per_atom": 18}, "notes_on_the_results": {"notes": ["No lower state came from starting with parallel or opposed spins."]}, "run_times": {"relaxation_and_ground_state": ["The learned potential PET-MAD, first guess at the structure, which DFT may not use (11 atoms): 10 s on 4 vCPUs (AMD EPYC).", "r²SCAN single point, 5 runs (11 atoms): from 7 s (160 k-points, light settings) to 10 s (48 k-points, spin-polarised) on 4 vCPUs (AMD EPYC), summing to 44 s.", "r²SCAN single point, 8 runs: from 7 s (11 atoms, 160 k-points, spin-polarised, light settings) to 21 s (22 atoms, 96 k-points, spin-polarised, light settings) on 16 vCPUs (AMD EPYC), summing to 1.8 min.", "r²SCAN relaxation, 2 runs (11 atoms): 14 s (192 k-points, 6 steps) and 19 s (480 k-points, 5 steps) on 16 vCPUs (AMD EPYC).", "r²SCAN single point with band energies (11 atoms, 243 k-points, bands at 296 k-points): 11 s on 16 vCPUs (AMD EPYC).", "Together these used 44 vCPU-minutes."]}}